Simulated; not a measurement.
{"material": "amorphous SiO₂/largely crystalline HfO₂ with an oxide layer of 75% Na and 25% Dy", "family": "dipole layers between amorphous silica and largely crystalline hafnia", "design": {"dopant": "Na", "codopant": "Dy", "share": 25}, "added_cations_1e14_per_cm2": {"Dy": 1.81, "Na": 5.44}, "method": "Learned potentials made this structure. NEP89 quenched the two films, and PET-MAD relaxed them, and then, with every mass set to 25 u, melted the middle of the stack at 5000 K, held it at 3200 K for 4.5 ps, cooled it to 1400 K in 9 ps and then to 100 K, and relaxed it. r²SCAN in our DFT code at 500 eV (PAW, Γ point, dipole correction) then relaxed it for up to 12 steps, towards 0.12 eV/Å. Atoms tagged 0 stayed where the potentials put them, and those tagged 2 moved as one body. The undoped stacks' and crystalline oxides' values were calculated beforehand in our DFT code, with the same PAW files. A threshold shift is the vacuum step of a blank, which is the same stack with a layer of HfO₂, less this stack's. The learned potential is poor for open 4f shells, so it melted Y in place of Dy, and only the DFT relaxation tells the two apart. There Dy is trivalent, with its 4f electrons held in the core, so their levels are left out of the gap.", "check_against_measurements": "This method missed its check: for six elements, differences between mean shifts were 0.32 V off, where 0.25 was allowed and predicting no change gives 0.44. That supports a large change's direction, and not its size. The other quantities are unchecked. Measured with Dy alone, in other stacks: about −0.25 V from a 1 nm cap, of which an unknown share reached the interface (Van Elshocht et al., Journal of Vacuum Science and Technology B 27, 209, 2009). No measured shift was compared for Na.", "limits": "There is no silicon channel, gate metal or fixed charge, and the layer was put at the interface by hand. The potentials have no explicit long-range electrostatics. PET-MAD's energies favour large dipoles more than r²SCAN's do, so it probably exaggerates differences between layers. The slab's free faces can set its gap. The melt's height is fixed by an assumed volume for each oxide, which the added thickness mostly repeats.", "note": "This is one small glass. Its step scatters from glass to glass by 0.6 to 1.2 V, depending on the layer, so only the mean of many is a prediction. A state's shares are as our DFT code divides it among the atoms, and another division would give other shares.", "caution": "Some of these results are doubtful; see the notes after them.", "zero_of_the_shifts": "The blank only adds HfO₂ to HfO₂, which should shift nothing, yet its vacuum step lies 0.26 ± 0.05 V from that of the stack with no layer, for an unknown cause. So the zero of these shifts is unsure by about that much, and those from the blank were mostly more negative than the measured ones.", "threshold_shift_of_all_cells_V": {"mean": -1.34, "standard_error": 0.082, "cells": 127, "mean_from_the_stack_with_no_layer": -1.087}, "r2SCAN": {"vacuum_step_hafnia_less_silica_eV": -1.059, "slab_gap_eV": 2.992, "highest_filled_state_shares": {"Si": 0.02, "O": 0.94, "Hf": 0.0, "Dy": 0.0, "Na": 0.03}, "lowest_empty_state_shares": {"Si": 0.0, "O": 0.4, "Hf": 0.6, "Dy": 0.0, "Na": 0.0}, "threshold_shift_V": -0.719, "largest_force_left_eV_per_angstrom": 0.686, "dopants": {"Dy": {"effective_coordination_number": 4.4, "oxygen_bond_angstrom": 2.227, "share_of_its_oxygens_on_Si": 0.67, "share_of_its_oxygens_on_Hf": 0.44}, "Na": {"effective_coordination_number": 4.42, "oxygen_bond_angstrom": 2.387, "share_of_its_oxygens_on_Si": 0.82, "share_of_its_oxygens_on_Hf": 0.32}}, "Si_O_Si_bridges": 43, "oxygens_on_one_Si": 11, "O_O_bonds": 0}, "structure_from_the_learned_potentials": {"cell_angstrom": [10.5, 10.5, 28.0], "elements": "Si O O Si O O O O O O O O O O Si O O O O Si O Si O Si O O O Si O O Si O Si Si O O O O O Si O O Si Si Si Si Si O O O O O O Si Si O O O Si Si Si Si O O O O O O Si Si O O O O O Hf O O Hf Hf O O O Hf Hf O Hf O Hf O O Hf O O O O O O O O O O Hf Hf O Hf O Hf Hf Hf O O Hf O O O O O O O O Hf O O O O O O Hf O O Hf O Hf Hf O Hf O Hf Hf Hf O O O Dy O Na Na O Na Dy Na O Na O O Na O", "tags": "01100000110010110111111101010010011001101110101111100110110000110000011012222112121222122211122222122121112111112111221112112121122211112221212211111111111111", "positions_angstrom": [[5.218, 5.362, 7.815], [0.95, 5.745, 11.348], [7.972, 3.793, 9.044], [4.324, 3.213, 5.926], [1.137, 1.319, 5.742], [6.629, 0.207, 5.945], [0.399, 10.289, 7.896], [4.559, 6.758, 7.256], [2.862, 3.219, 9.828], [6.801, 4.143, 14.904], [2.836, 3.386, 5.284], [2.194, 7.564, 6.472], [0.91, 7.938, 9.62], [7.838, 1.337, 8.062], [1.653, 3.794, 8.933], [9.567, 5.91, 9.751], [4.456, 1.588, 6.055], [9.35, 9.374, 9.88], [5.974, 5.653, 12.182], [7.508, 1.226, 12.338], [5.322, 5.339, 9.457], [4.304, 9.974, 9.26], [3.762, 0.832, 10.067], [1.916, 3.84, 14.633], [0.028, 6.51, 5.324], [8.797, 0.068, 12.286], [10.154, 7.907, 7.477], [0.666, 6.358, 9.878], [5.563, 3.87, 5.05], [4.366, 4.037, 7.349], [8.248, 3.717, 14.209], [4.326, 9.26, 6.104], [7.028, 4.199, 5.752], [9.35, 4.565, 8.835], [9.767, 8.027, 12.29], [3.38, 8.829, 8.468], [7.637, 2.713, 5.96], [4.921, 8.99, 10.389], [4.815, 3.376, 11.337], [1.472, 2.885, 6.021], [3.53, 5.726, 11.311], [7.396, 8.478, 11.348], [5.986, 9.256, 11.633], [0.607, 7.782, 6.154], [2.267, 5.57, 12.309], [0.201, 0.11, 6.275], [8.916, 9.124, 11.496], [8.752, 2.796, 15.547], [9.009, 5.089, 13.785], [6.23, 0.336, 11.542], [5.277, 8.628, 12.936], [1.792, 2.91, 7.612], [9.182, 0.542, 5.964], [5.007, 5.046, 11.08], [7.307, 2.291, 9.298], [9.522, 5.233, 7.373], [5.672, 2.45, 9.191], [2.108, 4.101, 12.993], [10.381, 8.952, 8.709], [7.81, 1.194, 6.46], [5.103, 0.162, 6.496], [3.623, 8.076, 7.043], [0.063, 3.533, 9.375], [7.854, 1.892, 10.736], [5.194, 0.178, 8.104], [0.514, 9.245, 5.44], [6.644, 5.122, 7.047], [0.252, 3.848, 5.548], [9.777, 5.136, 5.786], [4.297, 2.41, 10.084], [8.341, 2.73, 12.902], [8.309, 4.967, 5.064], [3.88, 1.857, 19.017], [5.487, 8.536, 21.125], [5.488, 5.817, 20.941], [1.99, 7.071, 22.522], [1.989, 5.818, 20.941], [2.021, 9.3, 17.425], [9.108, 5.784, 18.816], [5.485, 1.816, 22.514], [7.227, 9.99, 19.238], [3.735, 0.523, 22.879], [3.828, 9.829, 19.212], [7.236, 9.654, 21.411], [0.237, 4.409, 21.428], [1.984, 3.291, 21.132], [3.953, 8.507, 17.404], [7.234, 2.963, 22.948], [8.984, 1.816, 22.516], [8.987, 3.294, 21.135], [8.948, 4.576, 17.238], [3.665, 3.06, 17.29], [10.386, 1.94, 18.014], [7.236, 8.218, 22.944], [1.98, 0.568, 20.927], [8.991, 5.822, 20.947], [8.984, 0.569, 20.928], [1.989, 8.538, 21.124], [5.419, 4.68, 17.186], [0.235, 2.963, 22.95], [5.485, 0.565, 20.926], [5.508, 9.977, 17.145], [3.737, 4.406, 21.421], [2.19, 0.494, 18.669], [0.159, 4.59, 19.405], [5.321, 5.8, 18.818], [3.738, 8.22, 22.943], [1.937, 5.531, 18.84], [7.055, 3.498, 16.915], [0.053, 3.345, 16.613], [5.831, 7.57, 18.107], [0.52, 6.86, 18.324], [5.488, 7.07, 22.523], [0.921, 2.581, 14.936], [10.437, 8.196, 15.596], [3.754, 4.504, 19.302], [7.234, 0.521, 22.883], [3.74, 5.774, 22.896], [3.434, 6.834, 18.38], [8.925, 10.061, 17.139], [1.85, 4.076, 17.494], [3.738, 9.654, 21.407], [7.213, 4.949, 19.219], [7.432, 2.037, 18.461], [7.238, 5.775, 22.901], [8.67, 7.59, 18.078], [8.988, 8.541, 21.133], [0.227, 10.001, 19.223], [8.989, 0.75, 18.799], [5.487, 3.29, 21.129], [0.245, 5.775, 22.904], [1.984, 1.816, 22.515], [2.495, 1.477, 17.01], [5.603, 0.846, 18.667], [7.242, 8.757, 17.251], [7.094, 8.121, 15.409], [0.239, 9.656, 21.409], [0.232, 0.521, 22.884], [8.99, 7.073, 22.529], [0.053, 8.611, 17.449], [7.237, 4.408, 21.426], [2.173, 6.786, 13.325], [3.735, 2.964, 22.944], [0.242, 8.219, 22.943], [5.674, 6.954, 14.341], [6.781, 1.094, 13.799], [5.438, 10.142, 14.791], [3.186, 8.307, 11.982], [4.229, 7.896, 15.589], [10.185, 2.81, 11.693], [0.022, 6.748, 14.092], [8.889, 0.431, 14.834], [1.622, 5.441, 8.865], [8.146, 6.165, 11.73], [0.972, 5.026, 15.264], [5.494, 2.131, 16.908], [5.181, 2.863, 13.906], [3.403, 3.599, 15.241]]}, "structure_after_r2SCAN": {"cell_angstrom": [10.5, 10.5, 28.0], "elements": "Si O O Si O O O O O O O O O O Si O O O O Si O Si O Si O O O Si O O Si O Si Si O O O O O Si O O Si Si Si Si Si O O O O O O Si Si O O O Si Si Si Si O O O O O O Si Si O O O O O Hf O O Hf Hf O O O Hf Hf O Hf O Hf O O Hf O O O O O O O O O O Hf Hf O Hf O Hf Hf Hf O O Hf O O O O O O O O Hf O O O O O O Hf O O Hf O Hf Hf O Hf O Hf Hf Hf O O O Dy O Na Na O Na Dy Na O Na O O Na O", "tags": "01100000110010110111111101010010011001101110101111100110110000110000011012222112121222122211122222122121112111112111221112112121122211112221212211111111111111", "positions_angstrom": [[5.218, 5.362, 7.815], [1.122, 5.835, 11.212], [8.013, 3.793, 9.058], [4.324, 3.213, 5.926], [1.137, 1.319, 5.742], [6.629, 0.207, 5.945], [0.399, 10.289, 7.896], [4.559, 6.758, 7.256], [2.886, 3.29, 9.789], [7.288, 4.307, 14.572], [2.836, 3.386, 5.284], [2.194, 7.564, 6.472], [0.937, 7.993, 9.567], [7.838, 1.337, 8.062], [1.668, 3.843, 8.895], [9.628, 5.942, 9.728], [4.456, 1.588, 6.055], [9.349, 9.434, 9.817], [6.143, 5.528, 12.158], [7.705, 1.239, 12.275], [5.463, 5.339, 9.418], [4.294, 9.977, 9.27], [3.791, 0.877, 10.063], [2.31, 4.164, 14.409], [0.028, 6.51, 5.324], [8.867, -0.007, 12.232], [10.154, 7.907, 7.477], [0.724, 6.414, 9.769], [5.563, 3.87, 5.05], [4.366, 4.037, 7.349], [8.686, 3.699, 13.921], [4.326, 9.26, 6.104], [7.028, 4.199, 5.752], [9.38, 4.578, 8.846], [9.803, 7.974, 12.134], [3.38, 8.829, 8.468], [7.637, 2.713, 5.96], [4.948, 9.034, 10.394], [4.843, 3.417, 11.268], [1.472, 2.885, 6.021], [3.746, 5.92, 11.157], [7.463, 8.412, 11.128], [6.074, 9.131, 11.578], [0.607, 7.782, 6.154], [2.472, 5.846, 12.109], [0.201, 0.11, 6.275], [8.942, 9.089, 11.394], [9.186, 2.97, 15.374], [9.479, 5.027, 13.41], [6.325, 0.192, 11.825], [5.526, 8.388, 12.882], [1.792, 2.91, 7.612], [9.182, 0.542, 5.964], [5.126, 5.075, 11.027], [7.287, 2.319, 9.262], [9.522, 5.233, 7.373], [5.663, 2.496, 9.101], [2.372, 4.36, 12.783], [10.381, 8.952, 8.709], [7.81, 1.194, 6.46], [5.103, 0.162, 6.496], [3.623, 8.076, 7.043], [0.107, 3.586, 9.4], [7.69, 1.882, 10.725], [5.194, 0.178, 8.104], [0.514, 9.245, 5.44], [6.644, 5.122, 7.047], [0.252, 3.848, 5.548], [9.777, 5.136, 5.786], [4.307, 2.461, 10.024], [8.943, 2.603, 12.716], [8.309, 4.967, 5.064], [4.249, 2.205, 18.67], [5.946, 8.886, 20.666], [5.947, 6.167, 20.481], [2.449, 7.421, 22.063], [2.448, 6.168, 20.481], [2.454, 9.688, 17.006], [9.57, 6.162, 18.383], [5.944, 2.166, 22.055], [7.676, 10.353, 18.799], [4.194, 0.873, 22.419], [4.288, 10.219, 18.782], [7.695, 10.004, 20.952], [0.696, 4.758, 20.969], [2.443, 3.641, 20.673], [4.371, 8.899, 17.066], [7.692, 3.313, 22.489], [9.443, 2.166, 22.057], [9.446, 3.644, 20.676], [9.417, 5.006, 16.776], [4.114, 3.415, 16.956], [11.068, 2.157, 17.733], [7.695, 8.568, 22.485], [2.439, 0.917, 20.468], [9.45, 6.172, 20.487], [9.442, 0.919, 20.468], [2.448, 8.888, 20.665], [5.982, 5.3, 16.595], [0.694, 3.312, 22.49], [5.944, 0.915, 20.467], [5.959, 10.339, 16.703], [4.196, 4.756, 20.962], [2.565, 0.916, 18.206], [0.599, 4.943, 18.94], [5.782, 6.204, 18.362], [4.197, 8.569, 22.484], [2.395, 5.896, 18.397], [7.551, 3.91, 16.618], [0.476, 3.658, 16.358], [6.266, 8.023, 17.824], [0.975, 7.159, 17.783], [5.947, 7.42, 22.064], [1.393, 2.857, 14.738], [10.861, 8.593, 15.156], [4.258, 4.847, 18.795], [7.692, 0.871, 22.424], [4.199, 6.124, 22.436], [3.887, 7.227, 18.058], [9.361, 10.398, 16.691], [2.302, 4.349, 17.165], [4.197, 10.004, 20.948], [7.663, 5.249, 18.723], [7.99, 2.41, 18.077], [7.697, 6.124, 22.442], [9.138, 7.983, 17.718], [9.447, 8.89, 20.674], [0.648, 10.262, 18.802], [9.449, 1.063, 18.363], [5.946, 3.64, 20.67], [0.704, 6.125, 22.445], [2.442, 2.166, 22.056], [3.113, 1.773, 16.537], [6.003, 1.178, 18.272], [7.686, 9.086, 16.856], [7.453, 8.118, 15.158], [0.698, 10.006, 20.95], [0.691, 0.871, 22.425], [9.449, 7.423, 22.07], [0.508, 8.966, 17.018], [7.696, 4.758, 20.967], [2.281, 7.016, 13.151], [4.194, 3.314, 22.485], [0.701, 8.569, 22.483], [5.951, 6.783, 14.36], [7.051, 1.526, 13.732], [6.012, 10.184, 14.358], [3.338, 9.0, 13.274], [4.53, 8.1, 15.312], [10.74, 3.617, 11.895], [0.185, 6.905, 13.891], [9.559, 0.766, 14.452], [1.633, 5.481, 8.728], [8.226, 6.187, 11.616], [1.315, 5.298, 15.067], [5.97, 2.604, 16.708], [5.52, 3.214, 13.552], [3.84, 4.074, 14.931]]}, "notes_on_the_results": {"known_limit": "Where our DFT code holds a lanthanide's 4f shell in the core, it uses pslibrary's PAW files with an added f projector. That projector was set by agreement with VASP, so a repeat in VASP isn't wholly independent. "}, "run_times": ["melt and quench of 2 cells with the learned potential PET-MAD, 64 runs (158 atoms): 2,603 to 5,170 s each on 4 vCPUs (AMD EPYC, Intel Xeon).", "r²SCAN relaxation in our DFT code, 127 runs (158 atoms): 119 to 779 s each on 16 vCPUs (AMD EPYC, Intel Xeon).", "HSE06 single point in our DFT code, 4 runs (158 atoms): 431 to 1,361 s each on 16 vCPUs (AMD EPYC, Intel Xeon)."]}